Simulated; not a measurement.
{"formula": "CdIn4As4S", "space_group": "R3m", "property": "point defect", "of": {"defect": "Sn on In's site", "site": ["In", "3a", 0, 0, 0.6003]}, "method": {"name": "DD-RSH-CAM supercell at one k-point, with the atoms held where r²SCAN+rVV10 left them after a search in PBEsol, and corrected for its size", "program": "VASP 6.6.1, with our DFT code for the band gap and the permittivities, and pydefect 0.10.1 for the correction", "known_error": "Seventeen donors' levels were 0.19 eV from measured ones on average, but the six deeper than 0.1 eV were 0.4 off and the worst 1.7."}, "notes": ["Those differ slightly, which adds to the error of any difference between the runs, and can by itself fail a check.", "A shallow level's depth isn't the hybrid's own, since the model takes its mass and permittivity from the study in r²SCAN."], "caution": "Some of these results are doubtful; see the notes after them.", "structure": {"cell": {"a": 4.275, "c": 52.262}, "sites": [["Cd", "3a", 0, 0, 0], ["In", "3a", 0, 0, 0.1996], ["In", "3a", 0, 0, 0.3983], ["In", "3a", 0, 0, 0.6003], ["In", "3a", 0, 0, 0.7988], ["As", "3a", 0, 0, 0.1489], ["As", "3a", 0, 0, 0.5496], ["As", "3a", 0, 0, 0.7481], ["As", "3a", 0, 0, 0.9504], ["S", "3a", 0, 0, 0.3504]], "relaxed_in": "r²SCAN+rVV10", "starting_structure": "a calculated one from the Materials Project"}, "values": {"host_band_gap_eV": 0.56, "stable_charges": [1, 0], "transition_levels": [{"charges": "+1/0", "above_valence_band_eV": 0.56, "below_conduction_band_eV": 0.0, "kind": "shallow donor"}]}, "ground_state": {"method": "r²SCAN+rVV10", "program": "our DFT code", "energy_above_hull_meV_per_atom": 13, "magnetic_order": "none"}, "notes_on_the_results": {"notes": ["Charges from +1 to −1 were calculated, in a supercell of 70 atoms whose images lie 11.3 Å apart. There, at one mean-value k-point, away from Γ, VASP relaxed 13 defect structures with PBEsol, and then, with r²SCAN+rVV10, the best at each charge that the defect held. A relaxation stops, often at its first step in the second functional, once it is predicted to gain under 4 meV more in the first or 8 meV in the second, and that gain is counted. One that runs out of steps may have up to 50 meV left. The size correction (after Kumagai and Oba) uses a static permittivity of 12.6 to 12.9 by axis, from our DFT code's perturbation theory with r²SCAN. That functional gives this crystal a direct gap of only 0.19 eV, so the permittivity is a rough one, from a coarse k-mesh that avoids the points of high symmetry. Of three sites it is on the one that is lowest at a charge of +1, by 0.18 and 0.53 eV in PBEsol. Its other charges were started only there, and on another site its levels may differ. Of the four sites that In has, only three were calculated.", "VASP then ran DD-RSH-CAM on two of the defect's structures and on the perfect cell, with the atoms held. Those are the states that were stable in r²SCAN or might become so, and the hybrid hasn't tested any other charge. The valence-band top is the perfect cell's highest level, moved by r²SCAN's step from its k-point to the true top, and the gap of 0.6 eV is DD-RSH-CAM's by our DFT code. DD-RSH-CAM's share of exact exchange falls from 100% at short range to 8% at long range, which is the inverse of the crystal's electronic permittivity, and is half way between at 0.4 Å.", "As the Fermi level rises through the gap, the defect's charge goes from +1 to 0. (+1/0) is shallow: no deeper state of its electron was found, and a hydrogen-like model with a calculated band mass of 0.059 free-electron masses binds it by under 0.01 eV. No negative state was found to be stable in the gap.", "Counting from the valence-band top, the study from r²SCAN+rVV10's energies, in HSE06's gap of 0.5 eV, has (+1/0) shallow, under 0.01 eV from the conduction-band bottom by a hydrogen-like model.", "At a charge of +1, it has 4 As at 2.60 to 2.64 Å, where In had 4 As at 2.62 to 2.65 Å.", "At a charge of −1 the extra electrons spread widely from each of the search's usual starting structures that settled in PBEsol, whose conduction band lies too low. So four distorted starting structures were relaxed again at a k-point where that band lies 0.28 eV higher. The lowest structure that kept those electrons localised was relaxed in r²SCAN+rVV10 at the usual k-point, and kept them there too.", "With so narrow a gap in r²SCAN the bands are far from parabolic, so the band mass is rough, and so is a shallow level's depth. Only the nearest neighbours are listed, so longer bonds may be left out.", "The remaining notes are on the crystal's structure and ground state.", "In r²SCAN+rVV10, a gap as narrow as this crystal's is often half the real one, or less."]}, "run_times": {"this_property": ["Our DFT code, r²SCAN DFPT permittivity and Born charges with their ground state (10 atoms, 169 k-points, 1,352-point k-mesh for the density and further k-points of its own for the field's response): 3.3 min on 16 vCPUs (AMD EPYC).", "Our DFT code, RPA@r²SCAN dielectric matrix at one q-point with its ground state (10 atoms, 4 k-points, 1,150 empty bands, 150 eV screening cutoff): 37 s on 16 vCPUs (AMD EPYC).", "Our DFT code, DD-RSH-CAM single point (10 atoms, 64 k-points): 84 s on 16 vCPUs (Intel Xeon 6975P-C).", "Our DFT code, DD-RSH-CAM's screened stand-in single point with band energies (10 atoms, 64 k-points, bands at 3 k-points): 1.9 min on 16 vCPUs (AMD EPYC).", "Our DFT code, r²SCAN single point, 2 runs (10 atoms): 8 s (49 k-points) and 16 s (169 k-points) on 4 vCPUs (AMD EPYC).", "Our DFT code, r²SCAN single point with band energies, 4 runs (10 atoms, 100 k-points): from 12 s (bands at 8 k-points) to 32 s (bands at 55 k-points) on 4 vCPUs, summing to 70 s.", "Our DFT code, HSE06 single point (10 atoms, 64 k-points): 59 s on 16 vCPUs (AMD EPYC).", "Our DFT code, HSE06 single point with band energies (10 atoms, 64 k-points, bands at 3 k-points): 1.8 min on 16 vCPUs (AMD EPYC).", "Our DFT code, r²SCAN DFPT permittivity and Born charges with their ground state (10 atoms, 25 k-points): 3.0 min on 4 vCPUs (AMD EPYC 9R45).", "Our DFT code, r²SCAN DFPT Γ-point phonons with their ground state (10 atoms, 25 k-points): 42 min on 4 vCPUs (Intel Xeon 6975P-C).", "pydefect, finite-size charge corrections, 14 runs: 2 to 3 s each on 4 vCPUs (AMD EPYC), summing to 29 s.", "Its runs, timed or not, include those on the perfect crystal, and the semilocal search for the defect's structures."]}}